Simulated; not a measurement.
{"formula": "CsTc(O2)2NCl", "space_group": "P2_12_12_1", "property": "relaxed structure and formation energy", "method": {"name": "r²SCAN", "program": "dft", "known_error": "On oxides and halides in our tests, it missed measured formation enthalpies by 0.07 eV per atom and volumes by 1% on average. Its competing phases and elements may have used any of our builds. Put on one zero, their energies agreed within 0.13 meV per atom in nine of ten, but about one magnetic run in fifty ended in another state."}, "notes": ["The hull is built from a list of measured and predicted phases of these elements, in the same method. Most of those were relaxed by a learned potential and then loosely by DFT, which in a few left the potential's cell as it was.", "In our tests the cohesive energies of 22 transition metals missed by 0.4 eV per atom on average, and a compound carries its elements' errors in proportion.", "The density takes Tc's mass number as 98.", "A label such as O1 counts that element's sites, in the structure's order.", "Our list of phases has no other structure of this formula, so none was compared.", "Technetium has no stable isotope, so this crystal is radioactive.", "The gap in r²SCAN is typically 20 to 30% too narrow, by our tests."], "values": {"formation_energy_eV_per_atom": -0.818, "energy_above_hull_meV_per_atom": 592, "cohesive_energy_eV_per_atom": 3.87, "band_gap_eV": 2.85, "gap_is_direct": true, "least_direct_gap_eV": 2.85, "density_g_per_cm3": 3.62, "volume_Å3_per_atom": 19.72, "magnetic_order": "none", "dimensions_of_bonding": 3, "is_polar": false, "nearest_neighbours_Å": {"O–O": 1.42, "Tc–N": 1.61, "Tc–Cl": 2.36, "Cs–O": 3.12}, "neighbours": {"Cs": "7 O at 3.12 to 3.68 Å, 3 N (1 at 3.32, 1 at 3.56 and 1 at 3.73 Å) and 3 Cl (1 at 3.48, 1 at 3.50 and 1 at 3.53 Å) [1 more O at 3.95 Å]", "Tc": "1 N at 1.61 Å, 4 O (1 at 1.94 and 3 at 1.95 Å) and 1 Cl at 2.36 Å", "O1, O2 and O4": "1 O at 1.42 to 1.43 Å, 1 Tc at 1.94 to 1.95 Å (O–O–Tc 69°) and 2 Cs at 3.12 to 3.53 Å", "O3": "1 O at 1.43 Å and 1 Tc at 1.95 Å (O–O–Tc 68°)", "N": "1 Tc at 1.61 Å and 3 Cs (1 at 3.32, 1 at 3.56 and 1 at 3.73 Å)", "Cl": "1 Tc at 2.36 Å and 3 Cs (1 at 3.48, 1 at 3.50 and 1 at 3.53 Å)"}, "lowest_mixture_of_other_formulas": [{"formula": "CsTcO4", "space_group": "Pnma", "share_of_atoms": 0.75, "formation_energy_eV_per_atom": -1.86, "structure_is_from": "the Materials Project"}, {"formula": "Cl2", "space_group": "Cmce", "share_of_atoms": 0.125, "formation_energy_eV_per_atom": -0.108, "structure_is_from": "the Materials Project"}, {"formula": "N2", "space_group": "Pa-3", "share_of_atoms": 0.125, "formation_energy_eV_per_atom": -0.016, "structure_is_from": "the Materials Project"}], "energy_above_that_mixture_meV_per_atom": 592}, "measured": ["Measured at an unlisted temperature: a = 6.376 Å, b = 8.552 Å and c = 11.406 Å (Journal of the Chemical Society. Chemical Communications, page 1890, 1989; COD 7117939). The relaxed volume is 1.4% larger. In the measured cell, the relaxed fractional coordinates put every atom within 0.07 Å of its measured place.", "Measured: volume 19.44 Å³/atom (diffraction)."], "structure": {"cell": {"a": 6.402, "b": 8.626, "c": 11.426}, "sites": [["Cs", "4a", 0.218, 0.1196, 0.1734], ["Tc", "4a", 0.2081, 0.4225, 0.5565], ["O", "4a", 0.0665, 0.4584, 0.1271], ["O", "4a", 0.0872, 0.4247, 0.0058], ["O", "4a", 0.111, 0.2351, 0.4775], ["O", "4a", 0.1791, 0.3505, 0.3967], ["N", "4a", 0, 0.0232, 0.9198], ["Cl", "4a", 0.2136, 0.2756, 0.7309]], "relaxed_in": "r²SCAN", "before_relaxation": {"source": "a measured one from the Crystallography Open Database", "space_group": "P2_12_12_1", "cell": {"a": 6.376, "b": 8.552, "c": 11.406}, "sites": [["Cs", "4a", 0.2211, 0.1137, 0.1759], ["Tc", "4a", 0.2119, 0.4237, 0.5557], ["O", "4a", 0.0639, 0.4525, 0.1264], ["O", "4a", 0.0873, 0.4193, 0.0056], ["O", "4a", 0.1152, 0.2322, 0.478], ["O", "4a", 0.1824, 0.3526, 0.396], ["N", "4a", 0, 0.0266, 0.9226], ["Cl", "4a", 0.2157, 0.2798, 0.7317]]}}, "notes_on_the_results": {"notes": ["DFT reaches this structure both by itself and after a learned potential has taken the relaxation's first steps. No distortion of lower symmetry was looked for, except any that an order of spins or orbitals brings, so the crystal may be unstable against one.", "The formation energy is relative to bcc Cs, hcp Tc, O₂ molecules, N₂ molecules and Cl₂ molecules.", "The relaxed crystal is itself among the listed phases, one from the Materials Project, and the Materials Project or the COD lists a sample in its space group.", "No moments survive from a start with parallel spins.", "The band gap is direct, at a point near k = (0, 0.22, 0). The valence bands are as high at Γ, to within 0.01 eV. Here k is in the reciprocal axes of the conventional cell."]}, "run_times": {"relaxation_and_ground_state": ["The learned potential PET-MAD, first guess at the structure, which DFT may not use (32 atoms): 17 s on 4 vCPUs (AMD EPYC).", "r²SCAN single point, 2 runs (32 atoms, spin-polarised): 72 s (16 k-points) and 77 s (18 k-points) on 4 vCPUs (Intel Xeon).", "r²SCAN single point (32 atoms, 72 k-points): 22 s on 16 vCPUs (Intel Xeon).", "r²SCAN relaxation, 2 runs (32 atoms): 25 s (12 k-points, 8 steps) and 32 s (16 k-points, 10 steps) on 16 vCPUs (Intel Xeon).", "r²SCAN single point with band energies, 3 runs (32 atoms, 18 k-points): from 22 s (bands at 7 k-points) to 63 s (bands at 55 k-points) on 16 vCPUs (Intel Xeon), summing to 1.8 min.", "Together these used 61 vCPU-minutes."]}}